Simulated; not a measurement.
{"formula": "In12GeBi3", "space_group": "P4/mmm", "property": "Bader charges", "method": {"name": "r²SCAN, with Bader's analysis of the density", "program": "our DFT code", "known_error": "In our tests on over 100 crystals, our DFT code's and VASP's mean charges of an element differed by 0.01 e in the median, and by about 0.3 e at most, in perchlorates, where our DFT code's match a calculation with all the electrons."}, "notes": ["Sites are numbered by element in the order of the structure's list, and are given only where an element's atoms differ by 0.05 e or more.", "A Bader charge is not an oxidation state: in a salt it's usually smaller, and in an alloy it also counts how the atoms share the space.", "Our own script averages the atoms' charges, and gives any maximum of the density on a bond between two like atoms of a non-metal or metalloid to those atoms.", "Electrons between the atoms, as in an electride, count as an atom's unless the density has a maximum there.", "The values leave out spin–orbit coupling."], "values": {"mean_charges_e": {"In": 0.11, "Ge": -0.39, "Bi": -0.29}, "charges_of_unlike_sites_e": {"In1": 0.02, "In2": 0.06, "In3": 0.07, "In4": 0.15, "In5": 0.12}, "mean_basin_volumes_Å3": {"In": 26.0, "Ge": 25.2, "Bi": 32.7}}, "structure": {"cell": {"a": 5.015, "c": 17.321}, "sites": [["In", "1a", 0, 0, 0], ["In", "1b", 0, 0, 0.5], ["In", "2g", 0, 0, 0.2437], ["In", "4i", 0, 0.5, 0.1121], ["In", "4i", 0, 0.5, 0.3708], ["Ge", "1c", 0.5, 0.5, 0], ["Bi", "1d", 0.5, 0.5, 0.5], ["Bi", "2h", 0.5, 0.5, 0.2397]], "relaxed_in": "r²SCAN", "starting_structure": "a calculated one from the Alexandria database"}, "ground_state": {"method": "r²SCAN", "program": "our DFT code", "energy_above_hull_meV_per_atom": 106, "magnetic_order": "none"}, "run_times": {"this_property": ["Our DFT code, r²SCAN single point with Bader charges (16 atoms, 486 k-points): 18 s on 16 vCPUs (AMD EPYC)."]}}